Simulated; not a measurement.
{"formula": "K6ZnP5", "space_group": "Pmmn", "property": "orbital make-up of the electronic states", "method": {"name": "r²SCAN+rVV10, with Löwdin's projections of the states", "program": "our DFT code", "known_error": "In our tests on 61 crystals, our DFT code and VASP agreed within 0.05 eV on a centre and 1 point on a share nine times in ten, but another choice of orbitals often changes a share by 10 to 60% of itself, and typically moves a centre by 0.1 eV, or by 0.3 for an early metal's d and 0.7 for a metal's p."}, "notes": ["Our DFT code projects the states on free atoms' orbitals, made orthogonal by Löwdin's method, and our own script averages over energy, so counts and shares are approximate.", "A shell's centre is the mean energy of the middle 80% of its filled states, over all its element's atoms, and its marks are the means around their 10% and 90% points. Its count includes its share of the bonds, so a formally empty shell has one too.", "In our tests against measurement (in arXiv:1505.05245 and arXiv:2007.11150), r²SCAN put the d states of Zn and Cd 1.6 to 3.2 eV too high.", "Energies are from the Fermi level, and states are counted down to −17 eV. A shell may have gaps between its marks, so its centre is a mean and needn't be a level. Weight in a distant band can pull a mark far out, and the centre too.", "Densities of states are of both spins, and are converged to about 5%, except beside narrow peaks and in dips. Those at the Fermi level are averaged over about 0.1 eV, so beside a steep edge they take in its tail.", "The empty d shell of K isn't projected on, though those of Ca, Sr and Ba are. So the other atoms' figures take in part of that weight, and can read up to about a fifth higher than they would beside one of those three.", "The rest of the states lies in shells that aren't named, such as most elements' outer s, or in no orbital, as between the atoms. Most metals' empty p shells aren't projected on, so their neighbours' counts and shares take in part of that weight."], "values": {"filled_shells": {"K 3p": {"electrons_per_atom": 6.0, "centre_eV": -15.08, "lower_mark_eV": -15.3, "upper_mark_eV": -14.7}, "Zn 3d": {"electrons_per_atom": 10.0, "centre_eV": -7.24, "lower_mark_eV": -7.8, "upper_mark_eV": -6.9}, "P 3p": {"electrons_per_atom": 4.2, "centre_eV": -2.63, "lower_mark_eV": -6.8, "upper_mark_eV": -0.7}}, "states_at_the_fermi_level_per_eV_per_atom": 0.13, "mean_states_per_eV_per_atom_in_ranges_from_the_fermi_level": {"−1.5 to 0 eV": 0.38, "−0.3 to 0 eV": 0.17, "0 to 0.3 eV": 0.13, "0 to 1.5 eV": 0.069}, "shares_at_the_fermi_level_percent": {"P 3p": 84, "the rest": 15}, "states_at_the_fermi_level_per_eV_per_atom_of_its_element": {"Zn 3d": 0.003, "P 3p": 0.27}}, "structure": {"origin_choice": 2, "cell": {"a": 5.123, "b": 13.154, "c": 10.235}, "sites": [["K", "2a", 0.25, 0.25, 0.1216], ["K", "2a", 0.25, 0.25, 0.764], ["K", "4e", 0.25, 0.1045, 0.4499], ["K", "4e", 0.25, 0.5236, 0.8303], ["Zn", "2b", 0.25, 0.75, 0.4426], ["P", "2b", 0.25, 0.75, 0.6642], ["P", "4e", 0.25, 0.6086, 0.2965], ["P", "4e", 0.25, 0.6646, 0.0971]], "relaxed_in": "r²SCAN+rVV10", "starting_structure": "a guess, made by putting other elements into another crystal's structure, and relaxing or resizing it with learned potentials"}, "ground_state": {"method": "r²SCAN+rVV10", "program": "our DFT code", "energy_above_hull_meV_per_atom": 7, "magnetic_order": "none"}, "notes_on_the_results": {"notes": ["Within 1.5 eV of the Fermi level the density of states, per eV and atom and averaged over about 0.1 eV, is highest (0.86) at −0.70 eV. It stays above half of that from −0.93 to −0.58 eV. Unaveraged, it is under 0.002, as in a gap or a very light band, from about +0.58 to +1.13 eV.", "The remaining notes are on the crystal's structure and ground state.", "The ground state's Fermi level lies about 0.6 eV below a gap of about 0.5 eV, with 2 holes between them for every 24 atoms."]}, "run_times": {"this_property": ["Our DFT code, r²SCAN+rVV10 single point with density of states (24 atoms, 84 k-points, 455-point k-mesh for the density of states): 40 s on 16 vCPUs (AMD EPYC)."]}}